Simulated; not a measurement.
{"material": "amorphous SiO₂/largely crystalline HfO₂ with an oxide layer of 50% Gd and 50% Tm", "family": "dipole layers between amorphous silica and largely crystalline hafnia", "design": {"dopant": "Tm", "codopant": "Gd", "share": 50}, "added_cations_1e14_per_cm2": {"Gd": 3.63, "Tm": 3.63}, "method": "Learned potentials made this structure. NEP89 quenched the two films, and PET-MAD relaxed them, and then, with every mass set to 25 u, melted the middle of the stack at 5000 K, held it at 3200 K for 4.5 ps, cooled it to 1400 K in 9 ps and then to 100 K, and relaxed it. r²SCAN in VASP at 420 eV (PAW, Γ point, dipole correction) then relaxed it for up to 12 steps, towards 0.12 eV/Å. Atoms tagged 0 stayed where the potentials put them, and those tagged 2 moved as one body. A threshold shift is the vacuum step of a blank, which is the same stack with a layer of HfO₂, less this stack's. The learned potential is poor for open 4f shells, so it melted Y in place of Gd, and only the DFT relaxation tells the two apart. There Gd is trivalent, with its 4f electrons held in the core, so their levels are left out of the gap. The learned potential is poor for open 4f shells, so it melted Lu in place of Tm, and only the DFT relaxation tells the two apart. There Tm is trivalent, with its 4f electrons held in the core, so their levels are left out of the gap. Our DFT code has no PAW file of Eu, Gd or Yb with 4f in the core, so VASP calculated these cells. The undoped ones are our DFT code's.", "check_against_measurements": "This method missed its check: for six elements, differences between mean shifts were 0.32 V off, where 0.25 was allowed and predicting no change gives 0.44. That supports a large change's direction, and not its size. The other quantities are unchecked. Measured with Gd alone, in other stacks: about −0.35 V from a cap of unknown dose, though +0.11 V without the gate's silicon overlayer (Caraveo-Frescas et al., Applied Physics Letters, 2012). No measured shift was compared for Tm.", "limits": "There is no silicon channel, gate metal or fixed charge, and the layer was put at the interface by hand. The potentials have no explicit long-range electrostatics. PET-MAD's energies favour large dipoles more than r²SCAN's do, so it probably exaggerates differences between layers. The slab's free faces can set its gap. The melt's height is fixed by an assumed volume for each oxide, which the added thickness mostly repeats.", "note": "This is one small glass. Its step scatters from glass to glass by 0.6 to 1.2 V, depending on the layer, so only the mean of many is a prediction. A state's shares are of its weight inside VASP's PAW spheres, and another division would give other shares.", "caution": "Some of these results are doubtful; see the notes after them.", "zero_of_the_shifts": "The blank only adds HfO₂ to HfO₂, which should shift nothing, yet its vacuum step lies 0.26 ± 0.05 V from that of the stack with no layer, for an unknown cause. So the zero of these shifts is unsure by about that much, and those from the blank were mostly more negative than the measured ones.", "threshold_shift_of_all_cells_V": {"mean": -0.281, "standard_error": 0.082, "cells": 128, "mean_from_the_stack_with_no_layer": -0.016}, "r2SCAN": {"vacuum_step_hafnia_less_silica_eV": -0.873, "slab_gap_eV": 4.5, "highest_filled_state_shares": {"Si": 0.0, "O": 0.94, "Hf": 0.05, "Tm": 0.0, "Gd": 0.0}, "lowest_empty_state_shares": {"Si": 0.01, "O": 0.23, "Hf": 0.23, "Tm": 0.3, "Gd": 0.23}, "threshold_shift_V": -1.044, "largest_force_left_eV_per_angstrom": 0.216, "dopants": {"Gd": {"effective_coordination_number": 6.19, "oxygen_bond_angstrom": 2.333, "share_of_its_oxygens_on_Si": 0.39, "share_of_its_oxygens_on_Hf": 0.61}, "Tm": {"effective_coordination_number": 4.71, "oxygen_bond_angstrom": 2.18, "share_of_its_oxygens_on_Si": 0.44, "share_of_its_oxygens_on_Hf": 0.5}}, "Si_O_Si_bridges": 42, "oxygens_on_one_Si": 12, "O_O_bonds": 0}, "structure_from_the_learned_potentials": {"cell_angstrom": [10.5, 10.5, 29.0], "elements": "Si Si O O Si O Si O O O O O Si O O O Si O O O O Si O O Si O O O O O Si O O O O O O Si O O Si O O O Si O O O O O O Si O Si O O O Si O Si Si O Si Si Si Si Si O Si O Si O O O O Hf O Hf O O Hf O O Hf Hf Hf O Hf Hf O Hf O O O O O O O O Hf Hf O O O Hf Hf O Hf O O O O O Hf O O Hf Hf O O O Hf O O O O O Hf O O O Hf Hf O O O O Hf Hf Hf O O O O O O Tm O Gd O O Gd O O O O Gd Tm Gd O O Tm Tm O", "tags": "11101100101010010100111100111001100011101110011100100000011110100000011022212222111112112111122221212221221222112112221111211121112221221121212111111111111111111111", "positions_angstrom": [[9.957, 8.008, 11.543], [0.018, 2.727, 11.843], [9.509, 7.516, 10.053], [8.092, 8.083, 7.733], [0.111, 2.447, 8.993], [7.344, 6.221, 11.36], [3.524, 4.917, 7.759], [3.116, 3.634, 6.814], [1.772, 9.933, 10.144], [4.098, 6.416, 5.267], [4.043, 3.047, 11.325], [0.769, 2.7, 5.838], [0.505, 0.192, 10.731], [2.774, 8.664, 6.237], [2.64, 6.227, 7.4], [7.726, 1.496, 9.627], [5.498, 5.743, 5.899], [0.121, 3.38, 10.339], [1.29, 6.825, 5.311], [4.812, 10.078, 5.831], [3.703, 8.298, 10.447], [4.212, 4.557, 10.594], [0.813, 7.336, 12.157], [4.119, 0.357, 10.831], [6.309, 0.128, 6.025], [5.06, 5.32, 7.406], [6.44, 6.692, 13.856], [3.697, 5.402, 11.853], [3.249, 4.593, 9.31], [6.863, 2.955, 7.468], [2.055, 2.389, 6.794], [5.22, 2.086, 9.272], [5.005, 7.232, 16.106], [10.346, 6.828, 7.652], [1.585, 2.335, 8.352], [8.13, 5.674, 8.746], [4.212, 8.118, 13.768], [6.086, 2.262, 15.447], [5.232, 1.064, 16.341], [6.619, 6.899, 5.843], [7.72, 2.278, 11.059], [0.923, 1.353, 11.809], [8.529, 5.256, 13.712], [3.594, 10.123, 8.266], [2.75, 7.057, 6.006], [7.839, 3.821, 10.628], [5.658, 4.941, 9.992], [8.988, 2.104, 12.05], [6.418, 1.572, 5.266], [9.166, 7.465, 5.411], [6.292, 1.82, 11.701], [3.431, 10.082, 6.66], [10.021, 4.987, 5.901], [7.791, 7.989, 6.126], [2.642, 0.963, 6.296], [6.151, 4.342, 5.292], [6.517, 0.387, 7.61], [5.532, 7.873, 14.653], [10.25, 0.945, 9.504], [3.362, 9.736, 9.86], [4.907, 1.739, 10.83], [9.66, 3.036, 7.821], [7.253, 5.209, 10.102], [9.029, 7.041, 8.573], [10.364, 6.546, 6.041], [6.956, 3.012, 5.835], [6.589, 1.735, 8.496], [8.534, 3.008, 5.439], [9.867, 3.431, 6.246], [7.525, 1.623, 15.134], [7.73, 6.425, 12.921], [7.341, 9.453, 5.573], [5.94, 7.448, 23.728], [8.333, 9.197, 21.721], [3.133, 0.447, 23.675], [3.327, 2.103, 16.13], [5.611, 2.198, 21.917], [9.75, 0.444, 22.206], [5.94, 0.448, 23.728], [3.083, 9.199, 21.718], [8.086, 5.767, 19.636], [10.041, 3.983, 16.075], [9.506, 3.958, 20.046], [2.826, 2.237, 19.688], [0.14, 3.94, 18.135], [7.084, 9.197, 23.305], [4.226, 7.411, 20.002], [8.135, 2.183, 19.656], [4.498, 7.448, 22.201], [4.066, 2.322, 18.115], [2.702, 9.191, 19.526], [9.33, 5.526, 18.056], [6.666, 9.336, 17.876], [5.611, 5.697, 21.916], [3.082, 2.199, 21.719], [0.691, 0.444, 23.731], [3.082, 5.701, 21.719], [4.84, 2.532, 14.405], [8.381, 3.949, 23.68], [5.625, 3.984, 18.327], [1.836, 5.695, 23.306], [5.94, 3.949, 23.73], [0.361, 9.196, 21.918], [4.213, 5.704, 18.082], [7.085, 5.697, 23.306], [1.836, 2.196, 23.306], [1.673, 3.889, 19.538], [7.085, 2.197, 23.306], [0.69, 3.946, 23.734], [3.131, 3.948, 23.674], [6.889, 7.508, 19.722], [10.033, 0.401, 16.074], [8.332, 2.199, 21.722], [5.434, 7.524, 18.274], [9.506, 2.214, 18.162], [3.132, 7.448, 23.677], [9.748, 7.445, 22.206], [4.499, 3.949, 22.202], [4.169, 9.228, 18.156], [6.933, 0.382, 19.92], [1.45, 2.091, 17.203], [2.803, 5.717, 19.568], [0.36, 5.696, 21.919], [4.196, 0.513, 20.072], [6.974, 4.029, 19.818], [9.416, 7.456, 20.001], [0.36, 2.196, 21.921], [5.459, 0.461, 18.457], [1.566, 5.669, 17.681], [1.675, 0.592, 19.581], [0.692, 7.446, 23.731], [1.837, 9.194, 23.305], [9.748, 3.945, 22.207], [6.767, 5.771, 17.904], [8.381, 7.448, 23.681], [8.382, 0.446, 23.679], [1.707, 7.408, 19.671], [8.08, 9.213, 19.61], [4.5, 0.449, 22.203], [0.162, 0.386, 18.082], [5.611, 9.198, 21.915], [9.492, 0.404, 20.003], [8.332, 5.7, 21.721], [4.242, 3.975, 20.06], [6.644, 2.146, 18.271], [6.295, 3.707, 16.271], [0.118, 2.176, 15.198], [2.23, 5.824, 14.187], [3.045, 3.777, 13.541], [6.62, 9.011, 14.893], [8.892, 7.607, 12.745], [7.925, 10.142, 16.06], [9.227, 9.322, 17.936], [3.356, 4.015, 15.853], [0.523, 3.667, 13.05], [9.852, 6.862, 15.733], [0.113, 7.453, 17.94], [3.051, 7.374, 12.236], [8.216, 5.267, 16.06], [2.122, 1.975, 14.549], [1.408, 9.265, 17.882], [3.098, 6.011, 16.164], [0.098, 6.037, 13.951], [10.046, 9.62, 11.467]]}, "structure_after_r2SCAN": {"cell_angstrom": [10.5, 10.5, 29.0], "elements": "Si Si O O Si O Si O O O O O Si O O O Si O O O O Si O O Si O O O O O Si O O O O O O Si O O Si O O O Si O O O O O O Si O Si O O O Si O Si Si O Si Si Si Si Si O Si O Si O O O O Hf O Hf O O Hf O O Hf Hf Hf O Hf Hf O Hf O O O O O O O O Hf Hf O O O Hf Hf O Hf O O O O O Hf O O Hf Hf O O O Hf O O O O O Hf O O O Hf Hf O O O O Hf Hf Hf O O O O O O Tm O Gd O O Gd O O O O Gd Tm Gd O O Tm Tm O", "tags": "11101100101010010100111100111001100011101110011100100000011110100000011022212222111112112111122221212221221222112112221111211121112221221121212111111111111111111111", "positions_angstrom": [[9.905, 8.111, 11.49], [0.021, 2.773, 11.771], [9.49, 7.588, 10.01], [8.092, 8.083, 7.733], [0.111, 2.453, 8.972], [7.174, 6.335, 11.258], [3.524, 4.917, 7.759], [3.116, 3.634, 6.814], [1.806, 9.935, 10.163], [4.098, 6.416, 5.267], [4.048, 3.046, 11.271], [0.769, 2.7, 5.838], [0.547, 0.239, 10.701], [2.774, 8.664, 6.237], [2.64, 6.227, 7.4], [7.751, 1.598, 9.615], [5.498, 5.743, 5.899], [0.099, 3.431, 10.279], [1.29, 6.825, 5.311], [4.812, 10.078, 5.831], [3.726, 8.265, 10.355], [4.249, 4.534, 10.524], [0.713, 7.357, 12.081], [4.145, 0.325, 10.835], [6.309, 0.128, 6.025], [5.06, 5.32, 7.406], [6.529, 6.876, 13.883], [3.767, 5.462, 11.727], [3.23, 4.577, 9.291], [6.863, 2.955, 7.468], [2.055, 2.389, 6.794], [5.209, 2.039, 9.259], [5.058, 7.614, 15.933], [10.346, 6.828, 7.652], [1.585, 2.335, 8.352], [8.13, 5.674, 8.746], [4.209, 8.168, 13.581], [6.083, 2.619, 15.217], [5.286, 1.387, 16.104], [6.619, 6.899, 5.843], [7.728, 2.331, 11.074], [0.985, 1.444, 11.724], [8.518, 5.393, 13.481], [3.594, 10.123, 8.266], [2.75, 7.057, 6.006], [7.867, 3.905, 10.754], [5.689, 4.818, 9.886], [9.026, 2.101, 12.021], [6.418, 1.572, 5.266], [9.166, 7.465, 5.411], [6.305, 1.816, 11.683], [3.431, 10.082, 6.66], [10.021, 4.987, 5.901], [7.791, 7.989, 6.126], [2.642, 0.963, 6.296], [6.151, 4.342, 5.292], [6.517, 0.387, 7.61], [5.564, 8.144, 14.451], [10.264, 0.948, 9.468], [3.389, 9.723, 9.844], [4.914, 1.717, 10.826], [9.66, 3.036, 7.821], [7.243, 5.219, 10.084], [9.029, 7.041, 8.573], [10.364, 6.546, 6.041], [6.956, 3.012, 5.835], [6.589, 1.735, 8.496], [8.534, 3.008, 5.439], [9.867, 3.431, 6.246], [7.555, 2.05, 14.918], [7.687, 6.583, 12.773], [7.341, 9.453, 5.573], [5.912, 7.862, 23.39], [8.305, 9.611, 21.383], [3.105, 0.861, 23.338], [3.34, 2.352, 15.913], [5.583, 2.612, 21.579], [9.722, 0.858, 21.868], [5.912, 0.862, 23.391], [3.055, 9.612, 21.381], [8.065, 6.166, 19.332], [10.12, 4.467, 15.715], [9.503, 4.342, 19.723], [2.778, 2.625, 19.374], [0.14, 4.351, 17.817], [7.056, 9.611, 22.968], [4.196, 7.811, 19.697], [8.14, 2.598, 19.328], [4.47, 7.862, 21.864], [4.066, 2.671, 17.847], [2.681, 9.604, 19.217], [9.296, 5.883, 17.754], [6.646, 9.695, 17.601], [5.583, 6.111, 21.578], [3.054, 2.613, 21.381], [0.663, 0.858, 23.394], [3.054, 6.115, 21.382], [4.826, 2.818, 14.181], [8.353, 4.362, 23.342], [5.586, 4.365, 18.099], [1.808, 6.109, 22.969], [5.912, 4.363, 23.392], [0.333, 9.61, 21.581], [4.193, 6.074, 17.811], [7.057, 6.111, 22.969], [1.808, 2.609, 22.969], [1.66, 4.307, 19.217], [7.057, 2.61, 22.969], [0.662, 4.36, 23.397], [3.103, 4.361, 23.337], [6.878, 7.904, 19.439], [10.042, 0.714, 15.809], [8.304, 2.612, 21.384], [5.417, 7.926, 18.019], [9.475, 2.645, 17.779], [3.104, 7.862, 23.34], [9.72, 7.859, 21.869], [4.471, 4.362, 21.864], [4.156, 9.638, 17.875], [6.933, 0.775, 19.614], [1.438, 2.482, 16.998], [2.771, 6.122, 19.259], [0.332, 6.109, 21.582], [4.166, 0.922, 19.766], [6.971, 4.426, 19.536], [9.395, 7.854, 19.67], [0.332, 2.61, 21.584], [5.467, 0.846, 18.2], [1.567, 6.053, 17.328], [1.648, 0.983, 19.31], [0.664, 7.859, 23.394], [1.809, 9.608, 22.968], [9.72, 4.359, 21.87], [6.719, 6.148, 17.66], [8.353, 7.862, 23.343], [8.354, 0.86, 23.341], [1.701, 7.81, 19.318], [8.054, 9.6, 19.303], [4.472, 0.863, 21.866], [0.14, 0.781, 17.814], [5.583, 9.612, 21.578], [9.475, 0.842, 19.674], [8.304, 6.113, 21.384], [4.216, 4.36, 19.748], [6.623, 2.554, 18.007], [6.212, 4.078, 16.023], [0.116, 2.511, 15.005], [2.231, 6.023, 13.933], [2.993, 3.917, 13.34], [6.561, 9.379, 14.509], [8.735, 7.82, 12.586], [7.893, 10.49, 15.76], [9.209, 9.73, 17.658], [3.302, 4.265, 15.624], [0.501, 3.757, 12.948], [9.709, 7.249, 15.464], [0.079, 7.858, 17.58], [2.957, 7.38, 12.136], [8.061, 5.658, 15.804], [2.12, 2.118, 14.399], [1.402, 9.704, 17.582], [3.169, 6.311, 15.866], [0.073, 6.078, 13.944], [10.065, 9.715, 11.449]]}, "notes_on_the_results": {"known_limit": "Where our DFT code holds a lanthanide's 4f shell in the core, it uses pslibrary's PAW files with an added f projector. That projector was set by agreement with VASP, so a repeat in VASP isn't wholly independent. "}, "run_times": ["melt and quench of 2 cells with the learned potential PET-MAD, 64 runs (164 atoms): 3,252 to 5,712 s each on 4 vCPUs (AMD EPYC, Intel Xeon).", "r²SCAN relaxation in VASP, 128 runs (164 atoms): 1,380 to 11,804 s each on 16 vCPUs (AMD EPYC, Intel Xeon).", "HSE06 single point in VASP, 4 runs (164 atoms): 1,364 to 2,276 s each on 16 vCPUs (AMD EPYC)."]}